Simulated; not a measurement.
{"subject": "A step of wet etching: the Si–C bond of SiF₃–CH₂Si(OH)₃, attacked in water by HF₂⁻, with 3 further water molecules", "context": "The cluster is a free molecule that stands for one site of SiC or SiCO, with no lattice to hold it. The etchant is met in buffered and dilute HF. Clusters and etchants are crossed systematically, so this needn't be a workable etch, and one step's rate isn't a film's etch rate.", "cluster_smiles": "O[Si](O)(O)[CH2:2][Si:1](F)(F)F", "etchant_smiles": "[F-:3].F", "numbered_atoms": "1 is the centre, 2 leaves it, and 3 or an atom like it attacks. Protons on N, O, S and halogens are free to move, so the names are of the starting forms.", "total_charge": -1, "method": {"search": "A learned potential (OrbMol-v2), with a correction for the solvent that we fitted to DFT, searched at random for the complexes, intermediates and saddles, with protons passing directly or by way of the other molecules. It kept only paths on which the named etchant breaks the named bond, though a water may bind the centre too, and which leave the cluster's other bonds whole. So an attack by another of the molecules, on another bond or on a capping group may be faster. Most of that search ran on a quicker network that we taught to copy the potential, which then refined the lowest. All structures are closed shells, so no path by way of radicals, or of the solid's own electrons and holes, was searched.", "structures_and_vibrations": "B3LYP-D4 in PySCF, in a C-PCM continuum of water with SMD's radii (but at least 2 Å for metals), then converged the lowest candidates, followed each saddle downhill to both its ends by relaxations in short steps, and gave the vibrations, by differences of its forces. Its basis is def2-SVP on H to F, and def2-TZVP on heavier atoms without the main groups' f functions, with diffuse functions on N, chalcogens and halogens. Every structure, vibration and energy here is from DFT or beyond. ", "energies": "Final energies are single points by PySCF, in the def2-TZVPD basis with density fitting, in SMD's continuum of water at 25 °C, with SMD18's radii for Br and I and at least 2 Å for each metal. Elements past Kr have def2's scalar-relativistic core potentials, and there is no other relativity, no spin–orbit coupling and no counterpoise correction. The second continuum is C-PCM, with 1.2 times the van der Waals radii (1.32 Å for H, and at least 2.4 Å for metals) and no surface tensions. The values in a vacuum are on the same structures. There most ions with two or more negative charges don't bind their last electrons, which only the basis holds in. CCSD(T) is a composite estimate of its basis limit in a vacuum, with ωB97M-V's solvation energy added: Hartree–Fock in quadruple zeta, MP2's correlation extrapolated from triple and quadruple zeta (both by PySCF), and Psi4's DLPNO-CCSD(T) less its local MP2 in triple zeta, with its normal cut-offs, but for a tight one on pairs and looser ones on triples. The bases are jun-cc-pV(n+d)Z for H, B to F and Al to Cl, cc-pwCVnZ for the d block, and aug-cc-pwCVnZ less its highest diffuse shell for the heavier p block, with core potentials from Cu on. The d block's outer cores and the heavier p block's d shells are correlated, and other cores are frozen. On 14 small reactions of ours, the local approximation was 0.014 eV (0.6% of their mean size) from canonical CCSD(T) on average, and at most 0.04 eV (3%), and bound every complex a little too weakly.", "charges_and_bond_orders": "Charges, Wiberg's bond orders (both in intrinsic atomic orbitals) and frontier levels are ωB97M-V's in SMD. Atoms are numbered by their lines in that point's own structure, and angles are in degrees.", "free_energies": "A free energy adds to each method's energy the zero-point and thermal terms of a rigid rotor and harmonic oscillator, with Grimme's free-rotor entropy for soft modes, at 1 mol/L. Each state is the lowest arrangement that was found for it, with no symmetry number or entropy of conformers, so values are for one bond. Changes of conformer and of hydrogen bonds, the moves of protons away from an intermediate's centre or within the reactants' and products' complexes, and a metal's uptake of water are all taken to be fast.", "barriers_and_rates": "The barrier is the largest rise in free energy along the path, from the separate reactants, their complex, or any intermediate that is reached before that rise's top. B3LYP-D4, with estimated thermal terms, judges which minima off the path are so reached. But where such a minimum seemed deep enough to raise the barrier, and its way in lay within about 30 kJ/mol of that top, ωB97M-V at 25 °C settles it for all methods. Every method's barrier is along the path that is lowest by ωB97M-V, which needn't be its own lowest. Rates are Eyring's, with no tunnelling or recrossing. The continuum is that of pure water at 25 °C at every temperature, which is a rough stand-in for a hot or concentrated bath, and its own entropy is counted in the energy. Bringing molecules together costs a gas's entropy here, so a barrier from the separate reactants probably grows too fast with temperature, by roughly 15 kJ/mol in 100 K, and these rates give no reliable activation energy."}, "known_errors": "These calculations missed their check against measurements, in every method. On 31 measured rates of molecules in water, ωB97M-V's barriers are 13 kJ/mol (17%) off on average, which is over a hundredfold in rate. It orders 49 of 53 clearly different pairs of molecules' rates rightly, but its differences are about as far off as the measured ones are large. Against 19 etch rates of Si, Ge and their compounds, each taken as one site's barrier, it's 27 kJ/mol (30%) off, and orders only 16 of 21 clear pairs rightly, so it doesn't predict selectivities. Its 22 activation energies are 30 kJ/mol (51%) too low on average. No molecule tested an oxidation, fluoride's attack on Si, or any bond of Si or Ge but Si–O, and nothing tested HfO₂, ZrO₂, a low-k film or any III–V compound but AlN. In our own tests, three new searches in place of the one, with an earlier and less thorough way of following them up, moved 102 barriers by 4 kJ/mol (6%) on average, 13 of them by over 10, and by at most 26. Converging and vibrating the structures again in a triple-zeta basis on every atom moved 21 smaller cases' barriers by 1.2 kJ/mol (1.4%) on average, and by at most 4. The forces leave out the grid's response. Adding it, on a finer grid, moved 34 structures' free energies by 0.3 kJ/mol on average (0.4% of a typical barrier), and by at most 3.", "separate_reactants": {"about": "The zero of every level is the cluster alone at 1 mol/L, and the etchant together with its waters at 1 mol/L, each in the continuum. The etchant's waters are arranged as in a further search, for forms with fewer hydrogen bonds, whose softer vibrations lower the free energy. ", "cluster": {"centre": "Si6", "centre's_charge": 2.04, "centre's_neighbours": [{"atoms": "Si6–C5", "group": "CH₂(Si), which leaves", "length_ang": 1.814, "bond_order": 0.82, "charge": -1.23}, {"atoms": "Si6–F7", "group": "F", "length_ang": 1.598, "bond_order": 0.65, "charge": -0.57, "hydrogen_bonds_accepted": 0, "angle_from_the_leaving_atom": 113}, {"atoms": "Si6–F8", "group": "F", "length_ang": 1.598, "bond_order": 0.66, "charge": -0.57, "hydrogen_bonds_accepted": 0, "angle_from_the_leaving_atom": 113}, {"atoms": "Si6–F9", "group": "F", "length_ang": 1.597, "bond_order": 0.66, "charge": -0.57, "hydrogen_bonds_accepted": 0, "angle_from_the_leaving_atom": 114}], "highest_filled_eV": -11.452, "lowest_empty_eV": 0.594}, "etchant_with_its_waters": {"molecules": "HF₂⁻ + 3 H₂O", "highest_filled_eV": -11.33, "imaginary_modes_counted_as_real_per_cm": ["52i"]}}, "mechanism": "associative: the centre takes a new group, and the bond breaks afterwards", "lowest_path_found": [{"point": "the reactants' complex", "molecules": "Si₂CH₅O₃F₃ + HF₂⁻ + 3 H₂O", "free_energy_at_25_C_kJ_per_mol": {"ωB97M-V": 17.0, "PBE0-D3(BJ)": 12.4, "r²SCAN-D4": 6.1, "LC-ωPBE-D3(BJ)": 22.3, "ωB97M-V in C-PCM": 11.9}, "energy_without_thermal_terms_by_ωB97M-V_kJ_per_mol": -59.6, "centre": "Si6", "centre's_charge": 2.03, "centre's_neighbours": [{"atoms": "Si6–C5", "group": "CH₂(Si), which leaves", "length_ang": 1.81, "bond_order": 0.83, "charge": -1.23}, {"atoms": "Si6–F7", "group": "F", "length_ang": 1.599, "bond_order": 0.66, "charge": -0.57, "hydrogen_bonds_accepted": 0, "angle_from_the_leaving_atom": 114}, {"atoms": "Si6–F8", "group": "F", "length_ang": 1.598, "bond_order": 0.65, "charge": -0.57, "hydrogen_bonds_accepted": 0, "angle_from_the_leaving_atom": 115}, {"atoms": "Si6–F9", "group": "F", "length_ang": 1.601, "bond_order": 0.65, "charge": -0.58, "hydrogen_bonds_accepted": 0, "angle_from_the_leaving_atom": 112}]}, {"point": "saddle 1", "what": "Between the two ends of its descents, Si6–F11 forms and H20 moves from F11 to F10.", "unstable_mode_per_cm": "189i", "that_mode_mostly_changes": ["Si6–F11"], "free_energy_at_25_C_kJ_per_mol": {"ωB97M-V": 23.0, "PBE0-D3(BJ)": 25.2, "r²SCAN-D4": 15.0, "LC-ωPBE-D3(BJ)": 32.4, "ωB97M-V in C-PCM": 19.3}, "energy_without_thermal_terms_by_ωB97M-V_kJ_per_mol": -57.4, "centre": "Si6", "centre's_charge": 1.97, "centre's_neighbours": [{"atoms": "Si6–C5", "group": "CH₂(Si), which leaves", "length_ang": 1.833, "bond_order": 0.81, "charge": -1.2}, {"atoms": "Si6–F7", "group": "F", "length_ang": 1.61, "bond_order": 0.64, "charge": -0.58, "hydrogen_bonds_accepted": 0, "angle_from_the_leaving_atom": 121}, {"atoms": "Si6–F8", "group": "F", "length_ang": 1.608, "bond_order": 0.64, "charge": -0.58, "hydrogen_bonds_accepted": 0, "angle_from_the_leaving_atom": 120}, {"atoms": "Si6–F9", "group": "F", "length_ang": 1.638, "bond_order": 0.59, "charge": -0.61, "hydrogen_bonds_accepted": 0, "angle_from_the_leaving_atom": 102}, {"atoms": "Si6–F11", "group": "F", "length_ang": 2.246, "bond_order": 0.19, "charge": -0.58, "hydrogen_bonds_accepted": 2, "angle_from_the_leaving_atom": 86}], "other_changing_bonds": [{"atoms": "F10–H20", "length_ang": 1.065, "bond_order": 0.49}, {"atoms": "F11–H20", "length_ang": 1.239, "bond_order": 0.33}]}, {"point": "intermediate 1", "what": "an adduct", "molecules": "Si₂CH₅O₃F₄⁻ + HF + 3 H₂O", "free_energy_at_25_C_kJ_per_mol": {"ωB97M-V": -1.7, "PBE0-D3(BJ)": -2.2, "r²SCAN-D4": -10.4, "LC-ωPBE-D3(BJ)": 4.5, "ωB97M-V in C-PCM": -4.8}, "energy_without_thermal_terms_by_ωB97M-V_kJ_per_mol": -87.2, "centre": "Si6", "centre's_charge": 1.96, "centre's_neighbours": [{"atoms": "Si6–C5", "group": "CH₂(Si), which leaves", "length_ang": 1.863, "bond_order": 0.76, "charge": -1.2}, {"atoms": "Si6–F7", "group": "F", "length_ang": 1.734, "bond_order": 0.47, "charge": -0.63, "hydrogen_bonds_accepted": 1, "angle_from_the_leaving_atom": 93}, {"atoms": "Si6–F8", "group": "F", "length_ang": 1.64, "bond_order": 0.6, "charge": -0.6, "hydrogen_bonds_accepted": 0, "angle_from_the_leaving_atom": 121}, {"atoms": "Si6–F9", "group": "F", "length_ang": 1.642, "bond_order": 0.6, "charge": -0.6, "hydrogen_bonds_accepted": 0, "angle_from_the_leaving_atom": 123}, {"atoms": "Si6–F11", "group": "F", "length_ang": 1.736, "bond_order": 0.47, "charge": -0.62, "hydrogen_bonds_accepted": 1, "angle_from_the_leaving_atom": 93}]}, {"point": "saddle 2", "what": "Between the two ends of its descents, Si6–F10 forms and H24 moves from F10 to O14.", "unstable_mode_per_cm": "121i", "that_mode_mostly_changes": ["Si6–F10"], "free_energy_at_25_C_kJ_per_mol": {"ωB97M-V": 35.3, "PBE0-D3(BJ)": 42.9, "r²SCAN-D4": 25.8, "LC-ωPBE-D3(BJ)": 45.2, "ωB97M-V in C-PCM": 37.8}, "energy_without_thermal_terms_by_ωB97M-V_kJ_per_mol": -58.5, "centre": "Si6", "centre's_charge": 1.93, "centre's_neighbours": [{"atoms": "Si6–C5", "group": "CH₂(Si), which leaves", "length_ang": 1.902, "bond_order": 0.72, "charge": -1.18}, {"atoms": "Si6–F7", "group": "F", "length_ang": 1.661, "bond_order": 0.55, "charge": -0.63, "hydrogen_bonds_accepted": 0, "angle_from_the_leaving_atom": 104}, {"atoms": "Si6–F8", "group": "F", "length_ang": 1.718, "bond_order": 0.49, "charge": -0.64, "hydrogen_bonds_accepted": 0, "angle_from_the_leaving_atom": 92}, {"atoms": "Si6–F9", "group": "F", "length_ang": 1.734, "bond_order": 0.48, "charge": -0.62, "hydrogen_bonds_accepted": 1, "angle_from_the_leaving_atom": 92}, {"atoms": "Si6–F10", "group": "F", "length_ang": 2.425, "bond_order": 0.14, "charge": -0.63, "hydrogen_bonds_accepted": 2, "angle_from_the_leaving_atom": 81}, {"atoms": "Si6–F11", "group": "F", "length_ang": 1.668, "bond_order": 0.57, "charge": -0.62, "hydrogen_bonds_accepted": 0, "angle_from_the_leaving_atom": 158}], "other_changing_bonds": [{"atoms": "F10–H24", "length_ang": 1.321, "bond_order": 0.27}, {"atoms": "O14–H24", "length_ang": 1.079, "bond_order": 0.56}]}, {"point": "intermediate 2", "what": "an adduct", "molecules": "Si₂CH₅O₃F₅²⁻ + H₃O⁺ + 2 H₂O", "free_energy_at_25_C_kJ_per_mol": {"ωB97M-V": 17.9, "PBE0-D3(BJ)": 27.3, "r²SCAN-D4": 9.4, "LC-ωPBE-D3(BJ)": 28.6, "ωB97M-V in C-PCM": 25.5}, "energy_without_thermal_terms_by_ωB97M-V_kJ_per_mol": -80.7, "centre": "Si6", "centre's_charge": 1.91, "centre's_neighbours": [{"atoms": "Si6–C5", "group": "CH₂(Si), which leaves", "length_ang": 1.942, "bond_order": 0.65, "charge": -1.19}, {"atoms": "Si6–F7", "group": "F", "length_ang": 1.711, "bond_order": 0.5, "charge": -0.66, "hydrogen_bonds_accepted": 0, "angle_from_the_leaving_atom": 93}, {"atoms": "Si6–F8", "group": "F", "length_ang": 1.743, "bond_order": 0.46, "charge": -0.64, "hydrogen_bonds_accepted": 1, "angle_from_the_leaving_atom": 92}, {"atoms": "Si6–F9", "group": "F", "length_ang": 1.781, "bond_order": 0.43, "charge": -0.6, "hydrogen_bonds_accepted": 1, "angle_from_the_leaving_atom": 92}, {"atoms": "Si6–F10", "group": "F", "length_ang": 1.783, "bond_order": 0.42, "charge": -0.62, "hydrogen_bonds_accepted": 1, "angle_from_the_leaving_atom": 92}, {"atoms": "Si6–F11", "group": "F", "length_ang": 1.709, "bond_order": 0.52, "charge": -0.65, "hydrogen_bonds_accepted": 0, "angle_from_the_leaving_atom": 178}]}, {"point": "saddle 3", "what": "Between the two ends of its descents, Si6–C5 breaks, H21 moves from O13 to C5, H25 moves from O12 to O14 and H26 moves from O14 to O13.", "unstable_mode_per_cm": "1314i", "that_mode_mostly_changes": ["C5–H21", "O13–H21"], "free_energy_at_25_C_kJ_per_mol": {"ωB97M-V": 102.7, "PBE0-D3(BJ)": 105.4, "r²SCAN-D4": 82.4, "LC-ωPBE-D3(BJ)": 115.5, "ωB97M-V in C-PCM": 104.8}, "energy_without_thermal_terms_by_ωB97M-V_kJ_per_mol": 16.0, "centre": "Si6", "centre's_charge": 2.0, "centre's_neighbours": [{"atoms": "Si6–C5", "group": "CH₂(Si), which leaves", "length_ang": 2.259, "bond_order": 0.33, "charge": -1.22}, {"atoms": "Si6–F7", "group": "F", "length_ang": 1.709, "bond_order": 0.49, "charge": -0.62, "hydrogen_bonds_accepted": 1, "angle_from_the_leaving_atom": 89}, {"atoms": "Si6–F8", "group": "F", "length_ang": 1.687, "bond_order": 0.52, "charge": -0.64, "hydrogen_bonds_accepted": 0, "angle_from_the_leaving_atom": 87}, {"atoms": "Si6–F9", "group": "F", "length_ang": 1.683, "bond_order": 0.54, "charge": -0.64, "hydrogen_bonds_accepted": 0, "angle_from_the_leaving_atom": 179}, {"atoms": "Si6–F10", "group": "F", "length_ang": 1.714, "bond_order": 0.49, "charge": -0.62, "hydrogen_bonds_accepted": 1, "angle_from_the_leaving_atom": 88}, {"atoms": "Si6–F11", "group": "F", "length_ang": 1.694, "bond_order": 0.52, "charge": -0.65, "hydrogen_bonds_accepted": 0, "angle_from_the_leaving_atom": 89}], "other_changing_bonds": [{"atoms": "C5–H21", "length_ang": 1.427, "bond_order": 0.37}, {"atoms": "O13–H21", "length_ang": 1.244, "bond_order": 0.41}]}, {"point": "the products' complex", "molecules": "SiH₂OF₅⁻ + SiCH₆O₃ + 2 H₂O", "free_energy_at_25_C_kJ_per_mol": {"ωB97M-V": -130.4, "PBE0-D3(BJ)": -113.5, "r²SCAN-D4": -137.1, "LC-ωPBE-D3(BJ)": -115.1, "ωB97M-V in C-PCM": -136.9}, "energy_without_thermal_terms_by_ωB97M-V_kJ_per_mol": -219.2, "centre": "Si6", "centre's_charge": 2.01, "centre's_neighbours": [{"atoms": "Si6–C5", "group": "CH₃(Si), which leaves", "length_ang": 6.332, "bond_order": 0, "charge": -0.94}, {"atoms": "Si6–F7", "group": "F", "length_ang": 1.683, "bond_order": 0.52, "charge": -0.65, "hydrogen_bonds_accepted": 0}, {"atoms": "Si6–F8", "group": "F", "length_ang": 1.686, "bond_order": 0.52, "charge": -0.65, "hydrogen_bonds_accepted": 0}, {"atoms": "Si6–F9", "group": "F", "length_ang": 1.713, "bond_order": 0.48, "charge": -0.61, "hydrogen_bonds_accepted": 1}, {"atoms": "Si6–F10", "group": "F", "length_ang": 1.68, "bond_order": 0.54, "charge": -0.64, "hydrogen_bonds_accepted": 0}, {"atoms": "Si6–F11", "group": "F", "length_ang": 1.719, "bond_order": 0.48, "charge": -0.62, "hydrogen_bonds_accepted": 1}, {"atoms": "Si6–O12", "group": "OH₂", "length_ang": 1.865, "bond_order": 0.42, "charge": -0.72, "hydrogen_bonds_accepted": 0}], "imaginary_modes_counted_as_real_per_cm": ["46i"]}], "barrier": {"at_25_C_kJ_per_mol": {"ωB97M-V": 104.4, "PBE0-D3(BJ)": 107.6, "r²SCAN-D4": 92.9, "LC-ωPBE-D3(BJ)": 115.5, "ωB97M-V in C-PCM": 109.5}, "range_over_the_methods_kJ_per_mol": 22.6, "that_range_as_percent_of_ωB97M-V's_barrier": 22, "by_ωB97M-V_it_runs": "from intermediate 1 to saddle 3", "its_parts_by_ωB97M-V_kJ_per_mol": {"energy_in_a_vacuum": 198.8, "the_continuum": -95.7, "zero_point_energy": -4.6, "thermal_enthalpy": -3.3, "minus_T_times_entropy": 9.1}, "the_same_rise_by_the_structures'_B3LYP-D4_kJ_per_mol": 122.4}, "rates": [{"celsius": 25, "barrier_by_ωB97M-V_kJ_per_mol": 104.4, "log10_of_the_rate_per_second_with_1_mol_per_L_of_etchant": {"ωB97M-V": -5.5, "PBE0-D3(BJ)": -6.1, "r²SCAN-D4": -3.5, "LC-ωPBE-D3(BJ)": -7.4, "ωB97M-V in C-PCM": -6.4}, "log10_of_the_dilute_rate_constant_from_the_separate_reactants_by_ωB97M-V_L_per_mol_s": -5.2}, {"celsius": 80, "barrier_by_ωB97M-V_kJ_per_mol": 117.1, "log10_of_the_rate_per_second_with_1_mol_per_L_of_etchant": {"ωB97M-V": -4.4, "PBE0-D3(BJ)": -4.8, "r²SCAN-D4": -1.4, "LC-ωPBE-D3(BJ)": -6.3, "ωB97M-V in C-PCM": -4.8}}], "net_reaction": {"about": "That bond's reaction with the neutral reagent, between separate molecules in the continuum with no explicit water, each at 1 mol/L but for water, which is pure. Against eight measured equilibria, ωB97M-V's net reactions are 28 kJ/mol (109%) too favourable for the four in which HF replaces a borate's OH, and 6 (47%) off on average for the rest. Against the NBS tables (Wagman et al., J. Phys. Chem. Ref. Data 11, Suppl. 2, 1982), ωB97M-V in SMD hydrates a lone HF 14 kJ/mol (43%) too weakly, and a water 4 kJ/mol (16%) too strongly, which by itself makes the side with HF too high.", "smiles": "F + O[Si](O)(O)C[Si](F)(F)F >> C[Si](O)(O)O + F[Si](F)(F)F", "free_energy_at_25_C_kJ_per_mol": {"ωB97M-V": -95.5, "PBE0-D3(BJ)": -89.4, "r²SCAN-D4": -102.6, "LC-ωPBE-D3(BJ)": -86.9, "CCSD(T)": -101.4, "ωB97M-V in C-PCM": -99.5}, "energy_without_thermal_terms_by_ωB97M-V_kJ_per_mol": -86.3}, "starts_in_the_search": 8002, "series": ["SiF₃ bound to a bridging C, in which what changes is the group that leaves", "SiF₃–CH₂Si(OH)₃ with each etchant"], "structures_ang": {"the separate cluster": ["O 1.701 0.950 0.247", "Si 0.102 0.918 0.600", "O -0.606 2.399 0.571", "O -0.046 0.372 2.138", "C -0.669 -0.225 -0.651", "Si 0.115 -1.838 -0.925", "F 0.416 -2.635 0.427", "F -0.776 -2.829 -1.806", "F 1.514 -1.746 -1.689", "H 2.300 1.510 0.765", "H -0.716 2.857 -0.277", "H -0.913 0.385 2.571", "H -0.707 0.291 -1.627", "H -1.715 -0.408 -0.345"], "the reactants' complex": ["O -1.810 -0.457 1.228", "Si -1.905 0.267 -0.233", "O -3.410 0.931 -0.221", "O -1.811 -0.762 -1.497", "C -0.571 1.569 -0.419", "Si -0.343 2.801 0.887", "F 0.988 3.673 0.725", "F -0.279 2.217 2.372", "F -1.530 3.875 0.924", "F 0.589 -1.117 2.020", "F 2.123 0.437 1.265", "O 2.610 -0.069 -1.377", "O 0.751 -3.312 0.508", "O 0.566 -1.897 -1.861", "H -0.913 -0.721 1.563", "H -3.754 1.310 -1.043", "H -0.917 -1.179 -1.681", "H -0.757 2.119 -1.359", "H 0.390 1.045 -0.546", "H 1.424 -0.270 1.619", "H 3.482 -0.483 -1.464", "H 2.512 0.118 -0.417", "H 0.683 -2.541 1.122", "H -0.039 -3.845 0.686", "H 0.629 -2.470 -1.059", "H 1.291 -1.239 -1.742"], "saddle 1": ["O -1.874 -0.897 1.046", "Si -1.940 0.254 -0.125", "O -3.181 1.277 0.220", "O -2.266 -0.420 -1.581", "C -0.382 1.270 -0.190", "Si 0.100 2.233 1.293", "F -0.381 1.785 2.762", "F 1.510 3.006 1.323", "F -0.859 3.555 1.164", "F 0.611 -1.565 1.897", "F 1.519 0.544 1.711", "O 3.145 0.098 -0.425", "O 1.583 -2.204 -0.699", "O -0.393 -2.069 -2.552", "H -1.005 -1.217 1.368", "H -4.088 0.937 0.212", "H -1.600 -1.064 -1.950", "H -0.535 2.007 -0.999", "H 0.430 0.602 -0.509", "H 1.045 -0.593 1.844", "H 2.621 0.360 0.364", "H 2.955 0.782 -1.085", "H 1.185 -2.159 0.190", "H 2.168 -1.411 -0.727", "H -0.703 -2.979 -2.673", "H 0.335 -2.130 -1.877"], "intermediate 1": ["O 0.661 -1.236 -1.952", "Si -0.417 -0.974 -0.715", "O -1.240 -2.369 -0.485", "O -1.533 0.146 -1.162", "C 0.620 -0.484 0.742", "Si -0.176 0.509 2.102", "F -0.858 -0.894 2.859", "F 0.623 0.822 3.499", "F -1.695 1.123 1.996", "F -0.772 2.557 -2.119", "F 0.415 2.018 1.479", "O 2.674 0.669 -2.138", "O 1.305 2.661 -0.975", "O -2.815 -2.390 1.725", "H 0.314 -1.496 -2.820", "H -1.859 -2.432 0.287", "H -1.254 1.028 -1.496", "H 1.008 -1.424 1.170", "H 1.481 0.077 0.347", "H 3.440 0.350 -1.637", "H 0.166 2.630 -1.624", "H 2.025 -0.071 -2.111", "H 1.081 2.408 -0.051", "H -2.176 -1.890 2.277", "H -2.886 -3.261 2.145", "H 1.868 1.923 -1.345"], "saddle 2": ["O -0.797 -2.158 1.625", "Si -0.024 -0.690 1.806", "O -0.182 -0.343 3.417", "O 1.531 -1.065 1.423", "C -0.720 0.613 0.708", "Si 0.285 2.218 0.526", "F -0.706 3.373 1.190", "F 1.121 1.919 1.997", "F -0.327 2.474 -1.077", "F 1.853 0.670 -0.488", "F 1.554 3.210 0.091", "O -0.931 0.807 -3.074", "O -0.280 -2.844 -1.028", "O 0.892 -0.785 -2.138", "H -1.733 -2.215 1.872", "H 0.145 0.536 3.667", "H 1.874 -0.448 0.728", "H -1.701 0.914 1.117", "H -0.924 0.168 -0.277", "H -0.822 1.466 -2.350", "H 0.289 -3.630 -1.042", "H -1.836 0.470 -2.981", "H -0.501 -2.701 -0.077", "H 1.333 -0.139 -1.395", "H 0.459 -1.578 -1.677", "H 0.145 -0.242 -2.564"], "intermediate 2": ["O -0.505 -2.906 1.827", "Si -0.002 -1.354 1.547", "O 0.795 -0.837 2.904", "O 1.082 -1.659 0.311", "C -1.279 -0.132 1.079", "Si -0.656 1.698 0.891", "F -2.170 2.357 1.337", "F -0.082 1.736 2.536", "F -1.138 1.751 -0.823", "F 0.961 1.155 0.374", "F -0.065 3.289 0.689", "O -0.088 0.410 -2.688", "O 2.257 1.126 -1.948", "O -0.147 -2.072 -2.115", "H -1.181 -3.039 2.508", "H 0.674 0.127 3.027", "H 1.510 -0.837 0.014", "H -2.057 -0.144 1.861", "H -1.767 -0.467 0.149", "H 0.892 0.677 -2.535", "H 2.557 1.986 -2.283", "H -0.581 0.912 -1.959", "H 1.916 1.294 -1.038", "H 0.282 -2.067 -1.224", "H -1.048 -2.402 -1.966", "H -0.158 -0.602 -2.475"], "saddle 3": ["O 0.101 -1.956 2.093", "Si 0.333 -0.638 1.133", "O 1.802 -0.675 0.342", "O 0.502 0.567 2.242", "C -1.005 -0.465 -0.101", "Si -1.170 -2.427 -1.208", "F 0.498 -2.686 -0.943", "F -2.808 -2.069 -1.400", "F -1.319 -3.897 -2.014", "F -1.502 -3.176 0.296", "F -0.803 -1.604 -2.642", "O 2.697 1.764 -0.637", "O -1.475 2.144 0.206", "O 0.888 3.002 0.917", "H -0.439 -2.640 1.647", "H 1.803 -1.350 -0.361", "H 0.703 1.471 1.918", "H -0.825 -0.065 -1.104", "H -2.055 -0.545 0.196", "H 2.429 0.857 -0.354", "H -1.217 0.933 0.089", "H 2.499 1.800 -1.585", "H -1.762 2.458 -0.669", "H 1.131 3.887 1.228", "H 1.603 2.695 0.295", "H -0.608 2.615 0.416"], "the products' complex": ["O 0.779 -0.617 -2.274", "Si 0.684 1.015 -2.083", "O 1.551 1.457 -0.726", "O -0.847 1.509 -1.767", "C 1.313 1.834 -3.605", "Si -1.840 -1.499 0.760", "F -1.513 -2.971 1.506", "F -3.302 -1.372 1.589", "F -2.073 0.075 0.126", "F -2.578 -2.212 -0.570", "F -0.312 -1.568 -0.027", "O -0.987 -0.664 2.193", "O 0.346 1.545 1.741", "O 0.681 -2.130 3.650", "H 0.403 -1.128 -1.524", "H 2.470 1.157 -0.650", "H -1.339 1.016 -1.073", "H 1.248 2.929 -3.511", "H 2.367 1.566 -3.781", "H -0.362 -1.238 2.723", "H 0.728 1.526 -4.486", "H -0.496 0.194 1.986", "H -0.250 2.310 1.717", "H 1.239 -2.702 3.100", "H 1.307 -1.565 4.131", "H 0.784 1.533 0.856"]}, "run_times": ["search by a learned potential (OrbMol-v2) plus a model of solvation (26 atoms): 996 s on 32 vCPUs (AMD EPYC).", "convergence of saddles, with the descents to their ends, by B3LYP-D4 in C-PCM water, in PySCF, 3 runs (26 atoms): 782 to 1,114 s each on 8 vCPUs (AMD EPYC, Intel Xeon).", "relaxation of the lowest candidates by B3LYP-D4 in C-PCM water, in PySCF, 4 runs (26 atoms): 431 to 577 s each on 8 vCPUs (AMD EPYC, Intel Xeon).", "vibrations by B3LYP-D4 in C-PCM water, in PySCF, 7 runs (26 atoms): 553 to 903 s each on 32 vCPUs (AMD EPYC, Intel Xeon).", "search by a learned potential (OrbMol-v2) plus a model of solvation, 3 runs (11 to 14 atoms): 84 to 333 s each on 16 vCPUs (AMD EPYC, Intel Xeon).", "relaxation of the lowest candidates by B3LYP-D4 in C-PCM water, in PySCF, 5 runs (2 to 14 atoms): 12 to 234 s each on 4 vCPUs (AMD EPYC, Intel Xeon).", "vibrations by B3LYP-D4 in C-PCM water, in PySCF (14 atoms): 194 s on 16 vCPUs (AMD EPYC).", "vibrations by B3LYP-D4 in C-PCM water, in PySCF, 4 runs (2 to 12 atoms): 7 to 189 s each on 4 vCPUs (AMD EPYC).", "search by a learned potential (OrbMol-v2) plus a model of solvation, 2 runs (2 to 5 atoms): 11 to 22 s each on 4 vCPUs (AMD EPYC, Intel Xeon).", "def2-TZVPD single points in PySCF, in four functionals in SMD water, and in ωB97M-V also in C-PCM and a vacuum, 7 runs (26 atoms): 634 to 840 s each on 8 vCPUs (AMD EPYC, Intel Xeon).", "def2-TZVPD single points in PySCF, in four functionals in SMD water, and in ωB97M-V also in C-PCM and a vacuum, 5 runs (2 to 14 atoms): 11 to 278 s each on 4 vCPUs (AMD EPYC, Intel Xeon)."]}